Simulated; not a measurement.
{"formula": "MnFeB", "space_group": "Cmcm", "property": "relaxed structure and formation energy", "method": {"name": "r²SCAN", "program": "dft", "known_error": "On magnetic metals in our tests, it missed measured formation enthalpies by 0.08 eV per atom and volumes by 2% on average. Its competing phases and elements may have used one too. Put on one zero, their energies agreed within 0.13 meV per atom in nine of ten, but about one magnetic run in fifty ended in another state."}, "notes": ["A learned potential took the relaxation's first steps, and DFT finished it. No distortion of lower symmetry was looked for, except any that an order of spins or orbitals brings, so the crystal may be unstable against one.", "The hull is built from a list of measured and predicted phases of these elements, in the same method. Most of those were relaxed by a learned potential and then loosely by DFT, which in a few left the potential's cell as it was.", "In our tests the cohesive energies of 22 transition metals missed by 0.4 eV per atom on average, and a compound carries its elements' errors in proportion.", "The states at the Fermi level are averaged over about 0.1 eV.", "r²SCAN puts the magnetic metals Cr, Fe and Co too low in energy beside many of their compounds, so one that has been made can seem unstable, most of all where that element is among its competing phases. In our tests, the formation energies of CoSb, Co₂P, Zr₂Co, HfCo₂, FeGe, FeSi and Cr₃Si lay about 0.1 to 0.2 eV per atom above measured ones, but those of Pt's alloys with Cr or Fe (CrPt₃, FePt, FePt₃ and Fe₃Pt) lay about as far below.", "r²SCAN can give a metal moments that are too large, or that the real one lacks, and can choose the wrong order."], "structure": {"cell": {"a": 2.908, "b": 13.452, "c": 2.91}, "sites": [["Mn", "4c", 0, 0.0855, 0.25], ["Fe", "4c", 0, 0.2997, 0.25], ["B", "4c", 0, 0.462, 0.25]], "relaxed_in": "r²SCAN", "before_relaxation": {"source": "a calculated one from the Alexandria database", "space_group": "Cmcm", "cell": {"a": 2.897, "b": 13.374, "c": 2.909}, "sites": [["Mn", "4c", 0, 0.084, 0.25], ["Fe", "4c", 0, 0.2996, 0.25], ["B", "4c", 0, 0.4619, 0.25]]}}, "values": {"formation_energy_eV_per_atom": -0.265, "energy_above_hull_meV_per_atom": 47, "cohesive_energy_eV_per_atom": 4.96, "band_gap_eV": 0.0, "states_at_fermi_level_per_eV_per_atom": 0.44, "unenhanced_sommerfeld_coefficient_mJ_per_K2_per_mol_of_atoms": 1.04, "density_g_per_cm3": 7.09, "volume_Å3_per_atom": 9.49, "magnetic_order": "ferromagnetic", "kind_of_order_is_decided_in_this_method": true, "net_moment_μB_per_formula_unit": 4.64, "dimensions_of_bonding": 3, "is_polar": false, "nearest_neighbours_Å": {"B–B": 1.78, "Mn–B": 2.15, "Fe–B": 2.18}, "neighbours": {"Mn": "6 B (4 at 2.15 and 2 at 2.21 Å), 5 Fe (4 at 2.57 and 1 at 2.88 Å) and 6 Mn (2 at 2.72 and 4 at 2.91 Å)", "Fe": "1 B at 2.18 Å, 8 Fe (4 at 2.45 and 4 at 2.91 Å) and 5 Mn (4 at 2.57 and 1 at 2.88 Å)", "B": "2 B at 1.78 Å (110° apart), 6 Mn (4 at 2.15 and 2 at 2.21 Å) and 1 Fe at 2.18 Å"}, "lowest_mixture_of_other_formulas": [{"formula": "MnB", "space_group": "Pnma", "share_of_atoms": 0.667, "formation_energy_eV_per_atom": -0.468, "structure_is_from": "the Materials Project"}, {"formula": "Fe", "share_of_atoms": 0.333}], "energy_above_that_mixture_meV_per_atom": 47}, "notes_on_the_results": {"notes": ["The formation energy is relative to antiferromagnetic δ-Mn (lower in r²SCAN than its usual form), ferromagnetic bcc Fe and α-rhombohedral B.", "Another structure of this formula, one from the Materials Project in space group Fmmm, lies 44 meV per atom above the crystal."]}, "run_times": {"relaxation_and_ground_state": ["The learned potential PET-OMat, first guess at the structure, which DFT may not use (6 atoms): 10 s on 4 vCPUs (AMD EPYC).", "r²SCAN single point, 12 runs (6 atoms): from 7 s (160 k-points, spin-polarised) to 28 s (1,512 k-points, spin-polarised) on 4 vCPUs (AMD EPYC), summing to 3.2 min.", "r²SCAN single point, 16 runs (12 atoms, spin-polarised): from 7 s (400 k-points, light settings) to 14 s (756 k-points) on 16 vCPUs (AMD EPYC), summing to 2.5 min.", "r²SCAN relaxation, 3 runs (spin-polarised): from 11 s (6 atoms, 720 k-points, 7 steps) to 23 s (12 atoms, 360 k-points, 9 steps) on 16 vCPUs (AMD EPYC), summing to 46 s.", "r²SCAN single point with band energies (6 atoms, 1,512 k-points, bands at 586 k-points, spin-polarised): 18 s on 16 vCPUs (AMD EPYC).", "Together these used 70 vCPU-minutes."]}}